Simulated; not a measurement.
{"formula": "Ra2ScPuO6", "space_group": "Fm-3m", "property": "effective masses", "method": {"name": "r²SCAN without spin–orbit coupling or phonons, as the bare bands' conductivity masses, averaged over each edge's carriers at 300 K", "program": "The DFT code and BoltzTraP2 26.3.1"}, "notes": ["The distance to the next band is the least at one k-point, among the states within 0.1 eV of the edge.", "The masses are averaged over magnetic domains.", "The moments are held in their order, which a real crystal may have lost at 300 K. Another order, even of nearly the same energy, can halve or double a heavy mass.", "In reality an actinide's 5f bands are much changed by spin–orbit coupling and by correlation, which are left out, so the figures for any edge that is made of them are only a rough guide.", "The remaining notes are on the crystal's structure and ground state.", "Nearly all the compounds of Ra from which the hull is built are copies of like elements' compounds, so a missing competing phase is likelier than usual.", "A partly filled 5f shell has several states in r²SCAN, and a calculation can end in one that is up to 0.1 eV per atom above the lowest, with another gap and another ranking of the magnetic orders.", "r²SCAN puts the filled 5f levels of plutonium too high and the empty ones too low, so the real gap may be much wider than r²SCAN's, as it was by 1.5 to 2 eV in our tests of three dioxides.", "r²SCAN can choose the wrong magnetic order, or give one to a crystal that really has none."], "caution": "Some of these results are doubtful; see the notes after them.", "values": {"electron_mass_mₑ": 22, "electron_density_of_states_mass_mₑ": 19, "effective_density_of_conduction_states_at_300_K_per_cm3": 2.1e+21, "distance_to_the_next_conduction_band_of_its_spin_eV": 0.59, "hole_mass_mₑ": 7.5, "hole_density_of_states_mass_mₑ": 9.0, "effective_density_of_valence_states_at_300_K_per_cm3": 6.8e+20, "distance_to_the_next_valence_band_of_its_spin_eV": 0.01}, "structure": {"cell": {"a": 8.556}, "sites": [["Ra", "8c", 0.25, 0.25, 0.25], ["Sc", "4a", 0, 0, 0], ["Pu", "4b", 0.5, 0.5, 0.5], ["O", "24e", 0.2493, 0, 0]], "relaxed_in": "r²SCAN", "starting_structure": "a guess, made by putting other elements into another crystal's structure, with its cell estimated from like compounds, by learned potentials and a fit to DFT's volumes"}, "ground_state": {"method": "r²SCAN", "program": "dft", "energy_above_hull_meV_per_atom": 0, "magnetic_order": "antiferromagnetic"}, "notes_on_the_results": {"notes": ["The gap of these bands, 1.01 eV, is well under HSE06's, 2.83, so their edges may be other states than the real ones, or have other shapes.", "The magnetic cell is twice as large as the crystal's primitive cell. That folds the bands, so the next band can be the same one, brought from another wavevector.", "The remaining notes are on the crystal's structure and ground state.", "The ground state's moments on plutonium are the spins alone, without the orbital moments that spin–orbit coupling brings. The real moments on plutonium, and their order, may be quite different, or they may vanish."], "on_the_method": {"known_error": "We have no test on magnets or on bands as narrow as its electrons' and holes', whose masses depend strongly on the functional, and whose real carriers often hop as small polarons."}}, "run_times": {"this_property": ["r²SCAN single point with band energies, 6 runs (20 atoms, 108 k-points, spin-polarised): from 30 s (bands at 57 k-points) to 3.8 min (bands at 320 k-points) on 16 vCPUs, summing to 9.4 min.", "BoltzTraP2, band interpolation and Boltzmann transport (20 atoms, 8 bands, 293 irreducible k-points): 5 s on 4 vCPUs (AMD EPYC).", "Together these used 2.5 vCPU-hours."]}}